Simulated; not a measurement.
{"material": "amorphous SiO₂/largely crystalline HfO₂ with an oxide layer of U", "family": "dipole layers between amorphous silica and largely crystalline hafnia", "design": {"dopant": "U", "codopant": null, "share": 50}, "added_cations_1e14_per_cm2": {"U": 7.26}, "method": "Learned potentials made this structure. NEP89 quenched the two films, and PET-MAD relaxed them, and then, with every mass set to 25 u, melted the middle of the stack at 5000 K, held it at 3200 K for 4.5 ps, cooled it to 1400 K in 9 ps and then to 100 K, and relaxed it. r²SCAN at 500 eV (PAW, Γ point, dipole correction) then relaxed it for up to 12 steps, towards 0.12 eV/Å. Atoms tagged 0 stayed where the potentials put them, and those tagged 2 moved as one body. The undoped stacks' and crystalline oxides' values were calculated beforehand in the DFT code, with the same PAW files. A threshold shift is the vacuum step of a blank, which is the same stack with a layer of HfO₂, less this stack's.", "check_against_measurements": "This method missed its check: for six elements, differences between mean shifts were 0.32 V off, where 0.25 was allowed and predicting no change gives 0.44. That supports a large change's direction, and not its size. The other quantities are unchecked. No measured shift was compared for U.", "limits": "There is no silicon channel, gate metal or fixed charge, and the layer was put at the interface by hand. The potentials have no explicit long-range electrostatics. PET-MAD's energies favour large dipoles more than r²SCAN's do, so it probably exaggerates differences between layers. The slab's free faces can set its gap. The melt's height is fixed by an assumed volume for each oxide, which the added thickness mostly repeats.", "note": "This is one small glass. Its step scatters from glass to glass by 0.6 to 1.2 V, depending on the layer, so only the mean of many is a prediction. A state's shares are as the DFT code divides it among the atoms, and another division would give other shares.", "zero_of_the_shifts": "The blank only adds HfO₂ to HfO₂, which should shift nothing, yet its vacuum step lies 0.26 ± 0.05 V from that of the stack with no layer, for an unknown cause. So the zero of these shifts is unsure by about that much, and those from the blank were mostly more negative than the measured ones.", "threshold_shift_of_all_cells_V": {"mean": -0.264, "standard_error": 0.067, "cells": 119, "mean_from_the_stack_with_no_layer": -0.005}, "r2SCAN": {"vacuum_step_hafnia_less_silica_eV": -0.19, "slab_gap_eV": 0.428, "highest_filled_state_shares": {"Si": 0.0, "O": 0.95, "Hf": 0.05, "U": 0.0}, "lowest_empty_state_shares": {"Si": 0.0, "O": 0.12, "Hf": 0.0, "U": 0.88}, "threshold_shift_V": -1.29, "largest_force_left_eV_per_angstrom": 0.085, "dopants": {"U": {"effective_coordination_number": 4.39, "oxygen_bond_angstrom": 2.027, "share_of_its_oxygens_on_Si": 0.18, "share_of_its_oxygens_on_Hf": 0.58}}, "Si_O_Si_bridges": 43, "oxygens_on_one_Si": 9, "O_O_bonds": 0}, "structure_from_the_learned_potentials": {"cell_angstrom": [10.5, 10.5, 31.0], "elements": "Si O Si O O O O O O Si O O Si O O O Si O O O Si O O O Si O O O O O Si O Si Si Si Si Si Si O O O O O Si Si O O O Si O O Si O Si Si O O Si O Si O O O O Si O O O O O Si O O Hf O O O O O O O O Hf Hf O Hf O O Hf O O O O O O O O O Hf Hf Hf Hf Hf Hf Hf O Hf O O O O O Hf Hf Hf Hf O O O Hf O O O Hf O O O Hf O O O O O Hf Hf O O O O Hf O Hf O O O O O U O U U O O O O O O O U O O U O O O O O O U U O O U O O O", "tags": "00101001100001000111111100000101000011100011011011010110011001000110111021122122111211212121211222121211122111121121221122221122221212211212122111111111111111111111111111111111", "positions_angstrom": [[4.132, 8.754, 6.094], [2.688, 8.373, 5.393], [10.206, 9.649, 11.635], [7.721, 10.191, 6.456], [8.98, 8.802, 12.219], [3.812, 10.216, 6.702], [1.936, 1.716, 6.213], [4.513, 2.474, 10.463], [7.498, 1.63, 17.52], [5.612, 3.394, 6.806], [0.353, 2.418, 8.303], [10.269, 0.332, 6.809], [8.254, 7.881, 8.63], [9.238, 2.969, 10.469], [8.756, 3.938, 8.065], [3.432, 5.638, 8.513], [9.342, 2.672, 8.896], [0.525, 2.342, 12.345], [1.816, 7.245, 12.855], [3.839, 4.852, 12.337], [4.32, 8.966, 10.739], [6.489, 4.395, 10.88], [9.198, 0.62, 15.068], [1.587, 6.257, 10.286], [0.407, 1.832, 6.764], [3.043, 1.366, 8.482], [9.001, 9.326, 8.613], [4.945, 4.82, 6.383], [0.233, 7.231, 5.714], [0.594, 8.559, 10.814], [9.237, 6.753, 6.153], [3.462, 7.989, 9.828], [8.638, 3.799, 6.438], [2.546, 6.866, 9.138], [3.883, 5.871, 6.958], [1.753, 7.31, 6.24], [0.899, 7.078, 11.51], [8.188, 1.752, 14.522], [4.54, 10.393, 10.024], [9.83, 2.774, 5.937], [2.514, 5.866, 6.062], [5.71, 3.415, 8.411], [8.5, 2.13, 12.95], [1.626, 1.176, 12.419], [7.04, 8.724, 6.236], [9.162, 9.361, 17.216], [9.69, 5.026, 17.548], [8.46, 1.379, 8.418], [5.613, 3.537, 9.998], [9.63, 0.532, 11.038], [4.424, 7.41, 6.982], [8.575, 7.292, 11.693], [5.634, 8.903, 5.432], [6.052, 7.896, 12.74], [9.543, 2.026, 11.745], [9.16, 6.843, 7.776], [8.917, 5.226, 5.725], [3.61, 1.218, 9.979], [8.128, 7.354, 10.13], [3.354, 1.25, 6.914], [6.888, 8.104, 7.758], [9.941, 6.415, 11.844], [7.098, 3.296, 6.141], [4.581, 2.198, 6.402], [8.854, 0.055, 7.568], [2.366, 1.119, 10.989], [8.13, 3.062, 15.501], [1.863, 7.658, 7.86], [7.323, 6.889, 12.624], [5.669, 8.244, 11.183], [6.045, 10.183, 14.696], [8.114, 7.74, 5.49], [9.185, 1.486, 25.553], [9.033, 10.444, 21.379], [2.493, 1.265, 17.342], [6.376, 1.484, 25.603], [9.186, 4.989, 25.551], [4.728, 1.483, 20.608], [1.446, 3.235, 23.792], [3.942, 8.485, 25.554], [7.066, 8.07, 18.33], [10.404, 4.735, 21.055], [4.199, 1.332, 18.616], [10.48, 10.233, 25.18], [10.356, 1.734, 20.97], [3.623, 3.193, 21.294], [3.936, 1.491, 25.549], [8.022, 4.97, 22.011], [7.814, 1.486, 24.08], [1.238, 9.252, 17.921], [3.977, 6.734, 23.594], [1.535, 6.279, 18.095], [9.192, 8.487, 25.554], [3.114, 6.588, 15.509], [4.95, 1.78, 16.61], [3.933, 4.989, 25.555], [6.375, 4.984, 25.604], [3.971, 3.242, 23.594], [10.488, 0.086, 16.516], [5.23, 6.735, 25.18], [3.748, 6.67, 21.374], [2.565, 4.986, 24.078], [9.126, 3.263, 21.466], [1.157, 1.253, 19.521], [6.837, 8.21, 20.343], [6.696, 3.236, 23.791], [10.483, 6.735, 25.176], [7.84, 6.138, 19.829], [0.713, 2.094, 15.682], [5.311, 3.161, 18.654], [2.675, 1.511, 22.05], [9.222, 3.234, 23.597], [8.802, 3.131, 17.652], [7.236, 10.166, 17.804], [7.813, 4.986, 24.08], [9.396, 6.365, 21.296], [9.225, 10.234, 23.596], [1.127, 4.986, 25.601], [6.445, 9.321, 13.387], [3.883, 10.331, 21.472], [1.126, 1.484, 25.607], [6.382, 8.487, 25.606], [6.7, 10.234, 23.788], [5.226, 3.236, 25.178], [5.789, 5.01, 15.248], [5.347, 10.306, 18.443], [6.701, 6.737, 23.793], [5.233, 10.234, 25.178], [1.45, 10.236, 23.792], [3.976, 10.232, 23.597], [7.186, 4.526, 17.639], [9.226, 6.737, 23.594], [7.994, 1.527, 22.006], [2.569, 8.487, 24.08], [2.562, 1.486, 24.081], [8.301, 8.384, 21.801], [2.815, 4.989, 22.024], [1.452, 6.737, 23.786], [10.257, 1.539, 18.031], [10.476, 3.234, 25.18], [0.868, 7.271, 21.104], [7.818, 8.486, 24.081], [1.133, 8.484, 25.603], [2.897, 8.506, 21.932], [3.874, 5.034, 19.826], [0.838, 10.22, 12.69], [2.735, 10.422, 19.75], [8.697, 6.825, 17.604], [5.463, 9.208, 21.243], [5.776, 3.435, 16.184], [6.314, 4.618, 19.672], [1.442, 9.449, 15.332], [2.499, 2.687, 19.65], [3.515, 9.329, 12.132], [5.163, 5.959, 17.797], [9.735, 7.394, 19.258], [3.3, 7.524, 19.484], [8.22, 3.339, 19.637], [3.333, 5.92, 17.934], [7.849, 10.071, 19.862], [2.57, 1.112, 13.699], [2.538, 2.524, 15.544], [6.645, 9.576, 16.008], [8.1, 6.738, 15.918], [1.973, 4.241, 14.413], [5.653, 6.584, 20.88], [6.615, 1.218, 14.468], [4.388, 10.059, 14.791], [3.503, 5.539, 13.956], [1.281, 8.322, 19.563], [0.213, 9.926, 20.362], [4.756, 7.316, 13.52], [2.739, 9.144, 13.961], [4.228, 3.139, 14.612], [5.613, 3.844, 21.296], [3.38, 4.048, 16.83]]}, "structure_after_r2SCAN": {"cell_angstrom": [10.5, 10.5, 31.0], "elements": "Si O Si O O O O O O Si O O Si O O O Si O O O Si O O O Si O O O O O Si O Si Si Si Si Si Si O O O O O Si Si O O O Si O O Si O Si Si O O Si O Si O O O O Si O O O O O Si O O Hf O O O O O O O O Hf Hf O Hf O O Hf O O O O O O O O O Hf Hf Hf Hf Hf Hf Hf O Hf O O O O O Hf Hf Hf Hf O O O Hf O O O Hf O O O Hf O O O O O Hf Hf O O O O Hf O Hf O O O O O U O U U O O O O O O O U O O U O O O O O O U U O O U O O O", "tags": "00101001100001000111111100000101000011100011011011010110011001000110111021122122111211212121211222121211122111121121221122221122221212211212122111111111111111111111111111111111", "positions_angstrom": [[4.132, 8.754, 6.094], [2.688, 8.373, 5.393], [10.175, 9.598, 11.676], [7.721, 10.191, 6.456], [8.983, 8.72, 12.289], [3.812, 10.216, 6.702], [1.936, 1.716, 6.213], [4.429, 2.53, 10.453], [7.423, 1.537, 17.499], [5.612, 3.394, 6.806], [0.353, 2.418, 8.303], [10.269, 0.332, 6.809], [8.254, 7.881, 8.63], [9.259, 2.935, 10.477], [8.756, 3.938, 8.065], [3.432, 5.638, 8.513], [9.342, 2.672, 8.896], [0.516, 2.244, 12.385], [1.764, 7.229, 12.821], [3.57, 4.824, 12.291], [4.304, 8.978, 10.718], [6.192, 4.668, 10.819], [9.081, 0.642, 15.029], [1.572, 6.237, 10.261], [0.407, 1.832, 6.764], [3.043, 1.366, 8.482], [9.001, 9.326, 8.613], [4.945, 4.82, 6.383], [0.233, 7.231, 5.714], [0.526, 8.522, 10.795], [9.237, 6.753, 6.153], [3.419, 8.023, 9.814], [8.638, 3.799, 6.438], [2.546, 6.866, 9.138], [3.883, 5.871, 6.958], [1.753, 7.31, 6.24], [0.843, 7.04, 11.464], [8.05, 1.738, 14.466], [4.541, 10.425, 10.054], [9.83, 2.774, 5.937], [2.514, 5.866, 6.062], [5.71, 3.415, 8.411], [8.443, 2.165, 12.923], [1.635, 1.086, 12.426], [7.04, 8.724, 6.236], [9.119, 9.243, 17.052], [9.681, 4.91, 17.581], [8.46, 1.379, 8.418], [5.458, 3.658, 9.97], [9.583, 0.478, 11.098], [4.424, 7.41, 6.982], [8.55, 7.242, 11.698], [5.634, 8.903, 5.432], [6.003, 7.823, 12.642], [9.53, 1.99, 11.766], [9.16, 6.843, 7.776], [8.917, 5.226, 5.725], [3.579, 1.232, 9.987], [8.133, 7.365, 10.133], [3.354, 1.25, 6.914], [6.888, 8.104, 7.758], [9.91, 6.347, 11.818], [7.098, 3.296, 6.141], [4.581, 2.198, 6.402], [8.854, 0.055, 7.568], [2.316, 1.058, 10.963], [7.942, 3.038, 15.458], [1.863, 7.658, 7.86], [7.273, 6.819, 12.579], [5.652, 8.22, 11.093], [6.03, 10.087, 14.612], [8.114, 7.74, 5.49], [9.132, 1.355, 25.453], [9.02, 10.334, 21.308], [2.486, 1.318, 17.271], [6.323, 1.352, 25.504], [9.133, 4.857, 25.451], [4.718, 1.441, 20.533], [1.393, 3.104, 23.692], [3.888, 8.353, 25.454], [7.071, 7.941, 18.212], [10.36, 4.584, 21.008], [4.224, 1.278, 18.539], [10.427, 10.102, 25.08], [10.18, 1.588, 20.648], [3.493, 3.042, 21.22], [3.883, 1.36, 25.449], [7.956, 4.865, 21.869], [7.76, 1.354, 23.981], [0.994, 9.659, 18.09], [3.924, 6.603, 23.495], [1.494, 6.595, 17.869], [9.139, 8.356, 25.454], [3.033, 6.8, 15.358], [4.844, 1.894, 16.499], [3.88, 4.857, 25.455], [6.322, 4.853, 25.505], [3.918, 3.111, 23.495], [10.414, 0.03, 16.414], [5.177, 6.604, 25.08], [3.593, 6.549, 21.268], [2.512, 4.855, 23.979], [9.053, 3.133, 21.371], [1.133, 1.064, 19.341], [6.843, 8.115, 20.26], [6.643, 3.104, 23.691], [10.43, 6.604, 25.076], [7.878, 6.108, 19.75], [0.795, 1.889, 15.426], [5.27, 3.19, 18.591], [2.604, 1.361, 21.939], [9.169, 3.103, 23.497], [8.72, 3.029, 17.612], [7.228, 10.07, 17.713], [7.76, 4.854, 23.98], [9.436, 6.256, 21.246], [9.172, 10.102, 23.496], [1.073, 4.855, 25.502], [6.407, 9.237, 13.297], [3.903, 10.236, 21.387], [1.073, 1.353, 25.508], [6.329, 8.356, 25.506], [6.646, 10.103, 23.688], [5.172, 3.104, 25.078], [5.65, 5.194, 15.166], [5.333, 10.234, 18.321], [6.648, 6.605, 23.694], [5.18, 10.102, 25.079], [1.396, 10.104, 23.692], [3.923, 10.101, 23.497], [7.178, 4.534, 17.516], [9.173, 6.606, 23.494], [7.951, 1.395, 21.904], [2.515, 8.355, 23.98], [2.509, 1.355, 23.981], [8.263, 8.26, 21.73], [2.755, 4.844, 21.928], [1.399, 6.606, 23.686], [10.22, 1.55, 17.829], [10.423, 3.103, 25.08], [1.091, 6.935, 20.912], [7.764, 8.354, 23.982], [1.079, 8.353, 25.503], [2.865, 8.426, 21.796], [3.614, 5.056, 19.646], [0.846, 10.131, 12.716], [2.815, 10.335, 19.638], [8.712, 6.709, 17.574], [5.51, 9.162, 21.149], [5.692, 3.636, 16.172], [6.255, 4.63, 19.653], [1.456, 9.385, 15.293], [2.439, 2.529, 19.553], [3.478, 9.293, 12.123], [5.178, 5.891, 17.776], [9.773, 7.44, 19.324], [3.319, 7.575, 19.329], [8.082, 3.297, 19.56], [3.306, 6.03, 17.822], [7.914, 9.915, 19.732], [2.664, 1.019, 13.644], [2.579, 2.448, 15.483], [6.62, 9.472, 15.918], [8.39, 6.643, 15.812], [1.878, 4.202, 14.508], [5.545, 6.509, 20.721], [6.52, 1.121, 14.341], [4.36, 9.872, 14.762], [3.415, 5.478, 13.944], [1.277, 8.298, 19.548], [0.386, 9.764, 20.662], [4.654, 7.283, 13.368], [2.752, 8.963, 13.958], [4.216, 3.249, 14.492], [5.452, 3.858, 21.2], [3.416, 4.181, 16.703]]}, "run_times": ["melt and quench of 2 cells with the learned potential PET-MAD, 64 runs (176 atoms): 2,322 to 5,152 s each on 4 vCPUs (AMD EPYC, Intel Xeon).", "r²SCAN relaxation, 127 runs (176 atoms): 468 to 9,899 s each on 16 vCPUs (AMD EPYC, Intel Xeon).", "HSE06 single point, 4 runs (176 atoms): 691 to 1,403 s each on 16 vCPUs (AMD EPYC, Intel Xeon)."]}